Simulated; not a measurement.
{"formula": "PbTi3O7", "space_group": "P2_1/m", "property": "point defect", "of": {"defect": "Ti on Pb's site"}, "method": {"name": "r²SCAN supercell at one k-point, searched from several starting structures in PBEsol, relaxed in VASP, given its energies by single points in our DFT code, corrected for its size, and set against HSE06's band edges", "program": "VASP 6.6.1 for the supercells' structures, with our DFT code for their energies, our DFT code for the band edges and the permittivity, and pydefect 0.10.1 for the correction", "known_error": "This sort of defect wasn't checked systematically, but donors' levels deeper than 0.1 eV were 0.4 eV from measured ones on average, and anion vacancies' 0.6 eV; formation energies were 0.5 eV off for Schottky and Frenkel pairs, nearly all in halides, and a like calculation of neutral oxygen vacancies was 0.8 eV off. All those tests but the oxygen vacancies' had VASP's energies for the supercells, and not our DFT code's. The cells weren't relaxed again in our DFT code, which would usually change the energies only slightly. A capture's relaxation and emission peak are more sensitive to that."}, "notes": ["Charges from +2 to 0 were calculated, in a supercell of 88 atoms whose images lie 10.1 Å apart. There, at one mean-value k-point, away from Γ, VASP relaxed eight defect structures with PBEsol, and then, with r²SCAN, the best at each charge that the defect held. A relaxation stops, often at its first step in the second functional, once it is predicted to gain under 4 meV more in the first or 8 meV in the second, and that gain is counted. One that runs out of steps may have up to 50 meV left. The size correction (after Kumagai and Oba) uses a static permittivity of 32 to 65 by axis.", "Where Ti has a partly filled d or f shell, its levels are less sure, since r²SCAN misplaces such a shell.", "The remaining notes are on the crystal's structure and ground state.", "The gap in r²SCAN is typically 20 to 30% too narrow, by our tests."], "caution": "Some of these results are doubtful; see the notes after them.", "structure": {"cell": {"a": 6.608, "b": 3.805, "c": 10.756, "beta": 98.2}, "sites": [["Pb", "2e", 0.0043, 0.25, 0.1503], ["Ti", "2e", 0.2537, 0.25, 0.6553], ["Ti", "2e", 0.5516, 0.25, 0.8986], ["Ti", "2e", 0.6942, 0.25, 0.5653], ["O", "2e", 0.2505, 0.25, 0.8237], ["O", "2e", 0.3556, 0.25, 0.4788], ["O", "2e", 0.4739, 0.25, 0.0732], ["O", "2e", 0.566, 0.25, 0.7143], ["O", "2e", 0.7444, 0.25, 0.383], ["O", "2e", 0.8324, 0.25, 0.9443], ["O", "2e", 0.9552, 0.25, 0.6291]], "relaxed_in": "r²SCAN", "starting_structure": "a calculated one from the Materials Project"}, "values": {"host_band_gap_eV": 3.31, "stable_charges": [2, 1, 0], "further_charges_may_be_stable": true, "transition_levels": [{"charges": "+2/+1", "above_valence_band_eV": 2.91, "below_conduction_band_eV": 0.4, "kind": "electron localised at the defect"}, {"charges": "+1/0", "above_valence_band_eV": null, "below_conduction_band_eV": null}], "formation_energy_with_fermi_level_at_valence_band_top_eV": {"+2": -3.23, "+1": -0.32, "0": null}, "formation_energy_with_fermi_level_in_mid_gap_eV": 0.08, "growth_for_these_energies": {"favours_the_defect": "most", "chemical_potentials_from_elements_at_0_K_eV": {"Ti": -4.31, "Pb": 0.0}, "in_equilibrium_with": ["elemental Pb", "solid TiO₂ from the Materials Project"]}, "opposite_growth": {"chemical_potentials_from_elements_at_0_K_eV": {"Ti": -7.82, "Pb": -1.6}, "in_equilibrium_with": ["O₂ gas at 1000 K and 1 bar", "solid PbTiO₃ from the Materials Project"], "adds_to_formation_energy_eV": 1.91}, "unpaired_electrons": {"+2": 0, "+1": 1}, "capture_of_a_carrier": {"charge_before": 1, "captures": "hole", "zero_phonon_line_eV": 2.91, "relaxation_energy_eV": 0.96, "mean_phonon_energy_meV": 71, "huang_rhys_factor": 13.5, "classical_barrier_to_nonradiative_capture_eV": 0.98, "emission_peak_if_radiative_eV": 1.95, "emission_width_at_300_K_eV": 0.66}}, "ground_state": {"method": "r²SCAN", "program": "our DFT code", "energy_above_hull_meV_per_atom": 0, "magnetic_order": "none"}, "notes_on_the_results": {"notes": ["Aligned by the mean electrostatic potential, HSE06's valence-band top lies 0.42 eV below r²SCAN's, and its conduction-band bottom 0.55 eV above r²SCAN's, whose gap is 2.35 eV with the supercell's settings. These values leave out spin–orbit coupling, which hardly changes the ground state's gap. Unless it is said below, a deep level stays put while those edges move, so its depth changes by that edge's shift.", "The formation energies and levels are from single points in our DFT code with r²SCAN, at the same k-point, on the structures that VASP relaxed: the perfect cell's and the defect's at a charge of +2, and also as the trapped electron distorts it. The elements' energies are our DFT code's too, as the chemical potentials are. The structures, the spins, the orbitals that decide which states count, the band masses and the relaxation that follows a capture are VASP's. So are r²SCAN's own gap and band edges above, and the energy by which the perfect crystal traps a carrier, which therefore compares only roughly with the energies here.", "At the level (+2/+1) the electron is localised on a single Ti (one with 5 O neighbours). Its energy is taken from the orbital that it fills, in the distorted cell with that orbital empty, since r²SCAN would spread it out, and moves with the conduction-band bottom from r²SCAN to HSE06. The level (+1/0) isn't given: a further electron may well be held like the one before it, but this method can't show how deeply. It isn't known whether the defect can turn negative.", "At a charge of +2, it has 5 O at 1.76 to 2.20 Å, where Pb had 5 O at 2.34 to 2.58 Å, and lies 0.6 Å off the site. At a charge of +1 the defect has the localised electron. 83% of its orbital is on one Ti. The Ti's 5 bonds to O, of 1.76 to 2.20 Å, lengthen by between 0.01 and 0.14 Å.", "At a charge of +1 the defect can capture a hole from the valence-band top, which frees 2.91 eV. The atoms then move, by 2.2 amu^½ Å in mass-weighted distance, and give 0.96 eV to phonons, so the emission peaks at 1.95 eV. Of that relaxation, 0.33 eV is the correction for the cell's size, mostly for the ions' polarisation beyond it. The motion and its forces are only those within the cell. By the forces that set off that motion, the phonons' mean energy is 71 meV, and so the Huang–Rhys factor is 14. That makes the band 0.62 eV wide at half its height in the cold, and 0.66 eV at 300 K. The two states' parabolas cross 0.98 eV up, which is the classical barrier to capture without light. Any error in HSE06's gap passes into these energies. Stiff modes rule the phonons' mean energy, so the Huang–Rhys factor is a lower bound. The hole is taken from its band's edge, though by this method it first traps itself in this crystal, by 0.41 eV, which would lower the zero-phonon line by as much. In our tests in GaN, this method's emission peaks were 0.15 to 0.9 eV too low.", "By this method an electron also traps itself in the perfect crystal, by perhaps 0.26 eV, so no more than the rest of its depth binds it to the defect.", "These numbers aren't settled, and are only for information. With the Fermi level at the valence-band top, the formation energy came out at 2.98 eV or less at a charge of 0. A bound isn't a run's energy, but that of the next charge with a weakly bound carrier added.", "O₂ is taken as no richer than at 1000 K and 1 bar, and all else is at 0 K. With the Fermi level less than 1.62 eV above the valence-band top its energy is below zero, so it would form until it had pushed the Fermi level back.", "Places off the site weren't searched at a charge of +2, and so small an ion may lie lower at one. Only the nearest neighbours are listed, so longer bonds may be left out. In such a compound of Pb and Ti, HSE06's gap may be too wide as well as too narrow, and the levels' depths err with it. The edges' error also passes into the formation energies of charged states, and of those with a shallow or localised carrier."]}, "run_times": {"this_property": ["Our DFT code, r²SCAN single point, 4 runs: from 9 s (22 atoms, 36 k-points) to 45 s (88 atoms, 1 k-point, charged cell) on 4 vCPUs, summing to 2.4 min.", "Our DFT code, HSE06 single point with band energies (22 atoms, 36 k-points, bands at 5 k-points): 2.2 min on 16 vCPUs (AMD EPYC).", "Our DFT code, r²SCAN single point with band energies, 2 runs (22 atoms, 80 k-points): 13 s (bands at 4 k-points) and 28 s (bands at 14 k-points) on 4 vCPUs.", "Our DFT code, r²SCAN DFPT Γ-point phonons, permittivity and Born charges with their ground state (22 atoms, 60 k-points, further k-points of its own for the field's response): 64 s on 16 vCPUs (AMD EPYC).", "pydefect, finite-size charge corrections, 13 runs: 3 to 7 s each on 4 vCPUs, summing to 60 s.", "Its runs, timed or not, include those on the perfect crystal, and any on an element, but not those behind its hull of competing phases."]}}